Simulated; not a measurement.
{"formula": "Fe6Sn23", "space_group": "Fm-3m", "property": "Mössbauer parameters", "of": {"nucleus": "119Sn"}, "method": {"name": "r²SCAN", "program": "dft", "known_error": "In our tests its isomer shifts missed 27 measured ones by 0.12 mm/s on average, and its splittings were typically a quarter off, and too large for tin(II)."}, "notes": ["The parameters are for atoms at rest. Velocities are for the γ ray of 23.87 keV. The splitting has the sign of eQVzz, for the excited level's tabulated quadrupole moment Q of −132 mb (Stone, IAEA, INDC(NDS)-0833, 2021). A site's number counts its element's sites in the structure's order.", "The hyperfine field rests on the calculated magnetic order, leaves out its orbital and dipolar parts, and isn't given as a value. At Sb in Pd₂MnSb it was 15% too large (Phys. Rev. C 13, OSTI 7362589).", "The isomer shift is against CaSnO₃ or SnO₂, from the density at the nucleus by a straight line that is fitted to the measured shifts of 27 sites. How well it ranks similar crystals hasn't been tested.", "Spin–orbit coupling is left out, which can move the gradients at and beside Sn. In our tests it moved some heavy elements' by next to nothing, and Bi's in Bi₂Se₃ by over half.", "The gradients are those of the magnetic state, whose order, uneven filling of the orbitals or slight distortion can give a site a gradient or an asymmetry that the structure's symmetry forbids.", "Where the asymmetry is near 1, the signs and Vzz's axis say little.", "A range runs over a site's atoms, which the magnetic state makes differ.", "The remaining notes are on the crystal's structure and ground state.", "r²SCAN puts the magnetic metals Cr, Fe and Co too low in energy beside many of their compounds, so one that has been made can seem unstable, most of all where that element is among its competing phases. r²SCAN puts grey tin, the reference for Sn, about 0.1 eV per atom too far below white tin, the metal (against the real difference in Mehl et al., arXiv:2010.07168). So a metal's formation energy can be about 0.1 eV too high for each Sn atom, as our fit to measured intermetallics also finds, with a wide scatter. That changes its energy above the hull only where elemental Sn is a competing phase.", "r²SCAN can give a metal moments that are too large, or that the real one lacks, and can choose the wrong order."], "caution": "The crystal's structure or ground state is in some doubt; see the notes after the results.", "structure": {"cell": {"a": 13.877}, "sites": [["Fe", "24e", 0.2599, 0, 0], ["Sn", "4a", 0, 0, 0], ["Sn", "8c", 0.25, 0.25, 0.25], ["Sn", "32f", 0.3853, 0.3853, 0.3853], ["Sn", "48h", 0, 0.171, 0.171]], "relaxed_in": "r²SCAN", "starting_structure": "a calculated one from the Open Quantum Materials Database"}, "values": {"sites": {"Sn1": {"isomer_shift_mm_per_s": 3.16, "quadrupole_splitting_mm_per_s": null, "contact_hyperfine_field_T": null}, "Sn2": {"isomer_shift_mm_per_s": 2.88, "quadrupole_splitting_mm_per_s": 0.03, "contact_hyperfine_field_T": null}, "Sn3": {"isomer_shift_mm_per_s": 2.49, "quadrupole_splitting_mm_per_s": -0.41, "Vzz_1e21_V_per_m2": 4.9, "asymmetry": 0.12, "Vzz_axis": "at 78° to its shortest bond (to Fe)", "contact_hyperfine_field_T": null}, "Sn4": {"isomer_shift_mm_per_s": 2.49, "quadrupole_splitting_mm_per_s": {"from": 1.79, "to": 1.89}, "Vzz_1e21_V_per_m2": {"from": 18.7, "to": 20.4}, "asymmetry": {"from": 0.87, "to": 0.99}, "contact_hyperfine_field_T": null}}, "mean_isomer_shift_mm_per_s": 2.55}, "ground_state": {"method": "r²SCAN", "program": "dft", "energy_above_hull_meV_per_atom": 239, "magnetic_order": "antiferromagnetic"}, "notes_on_the_results": {"notes": ["At Sn1 the calculation gives a quadrupole splitting of −0.01 mm/s, from Vzz = +0.149 along ⟨100⟩ (towards a neighbouring Fe) and η = 0 (a coarser mesh of k-points changes it by 0.02 mm/s), with Vzz in 10²¹ V/m². The mesh changes the quadrupole splitting by more than its size, so it isn't given as a value.", "At Sn1 the calculation gives a contact hyperfine field of size 15.8 T.", "At Sn2, a coarser mesh of k-points changes the quadrupole splitting by 0.01 mm/s.", "So its gradient, in 10²¹ V/m², isn't given as a value: Vzz = −0.31 along ⟨100⟩ and η = 0.", "At Sn2 the calculation gives a contact hyperfine field of zero.", "At Sn3 the calculation gives a contact hyperfine field of size 4.1 T.", "At Sn4 the asymmetry is so near 1 that the quadrupole splitting and Vzz have no sign.", "At Sn4 the calculation gives a contact hyperfine field of size 24.7 to 30.5 T.", "By Löwdin's projections, Sn2's valence shell holds 1.74 s and 2.32 p electrons, of which the p orbital along the axis of Vzz holds 0.77 electrons, and the two across it 0.77 each on average; Sn3's valence shell holds 1.60 s and 2.51 p electrons, of which the p orbital along the axis of Vzz holds 0.80 electrons, and the two across it 0.85 each on average; Sn4's valence shell holds 1.61 s and 2.51 p electrons, of which the p orbital along the axis of Vzz holds 0.98 electrons, and the two across it 0.77 each on average. These counts move charge from anions to cations, so they compare only between sites with like neighbours, and to about 0.03 electron. In our tests such counts followed large changes of a gradient, but not always those of about 10%. In a few test crystals an s electron was worth about +3.6 mm/s of shift, and a p electron −0.4.", "The structure's symmetry would allow no gradient at Sn1 and Sn2, but the magnetic order, or a distortion too slight to be shown, breaks that symmetry.", "The remaining notes are on the crystal's structure and ground state.", "In its magnetic order, a distortion strains the crystal by up to 0.2% and shifts atoms by up to 0.04 Å, which is averaged out in the structure that is given."]}, "run_times": {"this_property": ["r²SCAN single point with electric field gradients, 2 runs (58 atoms, spin-polarised): 86 s (36 k-points) and 3.4 min (72 k-points) on 16 vCPUs (AMD EPYC).", "r²SCAN single point (58 atoms, 64 k-points, spin-polarised): 6.2 min on 16 vCPUs (Intel Xeon).", "Together these used 3.0 vCPU-hours."]}}